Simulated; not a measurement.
{"material": "HfO2 with Gd on 6.25% of the cation sites and Ta on 6.25% of the cation sites, stress-free", "series": ["Fluorite oxides with 2 Gd on cation sites and 2 Ta on cation sites, in a cell of 32 formula units, stress-free: the host changes", "HfO2 with 2 X on cation sites and 2 Ta on cation sites, in a cell of 32 formula units, stress-free: the element X changes", "HfO2 with n Gd on cation sites and n Ta on cation sites, in a cell of 32 formula units, stress-free: the number n changes"], "method": "Plane-wave PAW DFT in our DFT code, with static nuclei, in a neutral periodic cell of 32 formula units, Hf28Gd2Ta2O64. Structures were searched with the learned potential PET-MAD, which also proposed the steps, and relaxed on r²SCAN+rVV10's forces at the k-point (¼, ¼, ¼). Values in r²SCAN, PBEsol and LDA are each relaxed again in that functional, on its own lattice, and HSE06's are single points on the r²SCAN+rVV10 structures. Energies, gaps and charges are taken on four k-points that include Γ, after a search for lower electronic states, which also tries spin in the main method, and in the others if the gap is narrow. A gap is between the last filled and the first empty level there, a defect's included. The smooth cutoff is centred at 570 eV, or 510 eV in HSE06. The cell's edges are free and its angles held, but for the monoclinic phase's own. The polar phase's long axis is a, its polar and spacer layers alternate along b, and its polar axis is c. Space groups are those of the pure oxides. Each phase was tested for a plateau by relaxing its atoms further, towards 0.001 eV/Å, and then its cell if they moved, and any fall of over 0.5 meV per formula unit was kept. The cations are in one fixed quasi-random arrangement. The 4f shell of Gd is held in the core. Coordinations are Hoppe's effective ones, with their weighted bond lengths. The search for the tetragonal phase leans against forms in which Hf and Zr lose their eighth bond, and of two searches for a sevenfold phase, one that keeps it whole is preferred to one that half collapses. Two cells' levels are lined up by the mean electrostatic potential at their O atoms. There is no vibrational, surface or interface energy.", "known_errors": ["The checks against measurements give mean differences, for r²SCAN+rVV10 unless another method is named. Our marks were set beforehand. A value's is in brackets, and changes between compositions or stresses have to be within 50% of their size, with 80% going the right way.", "The polar phase's lattice constants, against measured ones of HfO2 with Ce, Y or Zr and of ZrO2: 0.6% off on 16 values (mark 1%). This met our marks.", "The HSE06 gap, against a film of Hf0.5Zr0.5O2: 6% too high on 1 value (mark 10%). This met our marks.", "The tetragonal phase's energy over the monoclinic's at 0 K, against the heats of that change in hot HfO2 and ZrO2: 28% too high on 2 values (mark 30%); the change is 98% off. This missed our marks.", "Whether the dopants with which one lab found a high remanent polarisation (Y, La, Sr, Ba, Nd, Sm and Er) favour polar over monoclinic HfO2, at 6.25%, more than those with a low one (Al, Ga, In, Mg, Co and Ni): 42 of 42 pairs go the right way. This met our marks. The order within either group wasn't tested.", "Which way HfO2's phases move with more Y, Sr, Ba, Mg or Ce, against experiment: 5 of 6 go the right way. This met our marks. The wrong one is Mg's.", "Other dopants weren't checked, nor the effects of vacancies or strain.", "VASP's r²SCAN+rVV10 differs by 6% on 23 energies (of 36 meV per formula unit on average).", "In undoped crystals, on 33 energies (of 47 meV per formula unit on average), the differences from the RPA are 6% for r²SCAN+rVV10, 33% for r²SCAN, 13% for PBEsol, 35% for LDA and 50% for HSE06.", "A doped cell's stress-free phases are searched twice, the second time harder. So a lower form may remain.", "Another quasi-random arrangement of the dopants changed 84 energies between phases by 24% on average, and 28 meV per formula unit at most."], "doubts": ["Some of these results are doubtful; see the notes after them."], "energy_over_the_polar_phase_meV_per_formula_unit": {"monoclinic (P2₁/c)": {"r²SCAN+rVV10": -33.9, "r²SCAN": -51.0, "PBEsol": -51.1, "LDA": -39.7, "HSE06": -58.7, "methods_agree_on_the_sign": "yes"}, "antipolar orthorhombic (Pbca)": {"r²SCAN+rVV10": -19.4, "r²SCAN": -15.4, "PBEsol": -16.3, "LDA": -18.3, "HSE06": -12.8, "methods_agree_on_the_sign": "yes"}, "tetragonal (P4₂/nmc)": {"r²SCAN+rVV10": 52.8, "r²SCAN": 51.6, "PBEsol": 49.8, "LDA": 39.3, "HSE06": 46.6, "methods_agree_on_the_sign": "yes"}, "non-polar orthorhombic (Pbcn)": {"r²SCAN+rVV10": 61.0, "r²SCAN": 16.6, "PBEsol": 58.3, "HSE06": -7.1, "methods_agree_on_the_sign": "no among these, but there is no value in LDA"}}, "lowest_of_these": {"r²SCAN+rVV10": "monoclinic", "r²SCAN": "monoclinic", "PBEsol": "monoclinic", "LDA": "monoclinic", "HSE06": "monoclinic"}, "r²SCAN+rVV10_over_the_polar_phase_in_two_other_quasi_random_arrangements_searched_once_meV_per_formula_unit": [{"monoclinic": -38.2, "antipolar": -19.8, "Pbcn": 51.6}, {"monoclinic": -34.3, "antipolar": -19.0, "Pbcn": 46.0}], "changes": {"from": "HfO2, stress-free", "the monoclinic (P2₁/c) phase's energy over the polar phase's, in meV per formula unit": {"r²SCAN+rVV10": 10.3, "r²SCAN": 10.7, "PBEsol": 9.7, "LDA": 9.9, "HSE06": 10.6, "methods_agree_on_the_sign": "yes"}, "the antipolar orthorhombic (Pbca) phase's energy over the polar phase's, in meV per formula unit": {"r²SCAN+rVV10": 0.4, "r²SCAN": 0.6, "PBEsol": 0.4, "LDA": 0.3, "HSE06": 0.6, "methods_agree_on_the_sign": "too close to tell"}, "the tetragonal (P4₂/nmc) phase's energy over the polar phase's, in meV per formula unit": {"r²SCAN+rVV10": -28.5, "r²SCAN": -31.1, "PBEsol": -25.5, "LDA": -29.0, "HSE06": -30.6, "methods_agree_on_the_sign": "yes"}, "the non-polar orthorhombic (Pbcn) phase's energy over the polar phase's, in meV per formula unit": {"r²SCAN+rVV10": -4.9, "r²SCAN": -3.8, "PBEsol": -4.3, "HSE06": -3.0, "methods_agree_on_the_sign": "yes among these, but there is no value in LDA"}, "the polar phase's gap, in eV": {"r²SCAN+rVV10": -0.75, "r²SCAN": -0.75, "PBEsol": -0.65, "LDA": -0.65, "HSE06": -0.76, "methods_agree_on_the_sign": "yes"}, "the polar phase's last filled and first empty levels, in eV": {"HSE06": [0.03, -0.73]}}, "phases": {"polar orthorhombic (Pca2₁)": {"search": "PET-MAD relaxed 51 starts, of which 51 kept this phase, and r²SCAN+rVV10 refined 2.", "r²SCAN+rVV10": {"a_b_c_A": [5.244, 5.037, 5.06], "volume_per_cation_site_A3": 33.41, "by_element": {"Gd": {"coordination": 6.8, "bond_A": 2.285, "bader_charge_e": 2.21}, "Hf": {"coordination": 6.7, "bond_A": 2.132, "bader_charge_e": 2.73}, "Ta": {"coordination": 6.6, "bond_A": 2.045, "bader_charge_e": 3.04}, "O": {"coordination": 3.4, "bond_A": 2.129, "bader_charge_e": -1.36}}, "mean_anion_shifts_from_fluorite_A": {"tetragonal_along_a": 0.351, "polar_along_c": 0.286, "antipolar_along_c": 0.283}, "rms_shift_from_the_pure_phase_A": 0.08}, "r²SCAN": {"a_b_c_A": [5.26, 5.05, 5.076]}, "PBEsol": {"a_b_c_A": [5.24, 5.036, 5.058]}, "LDA": {"a_b_c_A": [5.193, 4.996, 5.014]}, "gap_eV": {"r²SCAN+rVV10": 4.23, "r²SCAN": 4.23, "PBEsol": 3.73, "LDA": 3.72, "HSE06": 5.38}}, "monoclinic (P2₁/c)": {"search": "PET-MAD relaxed 51 starts, of which 51 kept this phase, and r²SCAN+rVV10 refined 2.", "r²SCAN+rVV10": {"a_b_c_A": [5.266, 5.104, 5.203], "angles_deg": [90.0, 90.0, 99.1], "volume_per_cation_site_A3": 34.52, "by_element": {"Gd": {"coordination": 6.8, "bond_A": 2.274, "bader_charge_e": 2.19}, "Hf": {"coordination": 6.7, "bond_A": 2.127, "bader_charge_e": 2.72}, "Ta": {"coordination": 6.6, "bond_A": 2.044, "bader_charge_e": 3.04}, "O": {"coordination": 3.4, "bond_A": 2.127, "bader_charge_e": -1.35}}}, "r²SCAN": {"a_b_c_A": [5.308, 5.13, 5.198], "angles_deg": [90.0, 90.0, 99.3]}, "PBEsol": {"a_b_c_A": [5.282, 5.112, 5.193], "angles_deg": [90.0, 90.0, 99.5]}, "LDA": {"a_b_c_A": [5.223, 5.063, 5.159], "angles_deg": [90.0, 90.0, 99.5]}, "gap_eV": {"r²SCAN+rVV10": 4.12, "r²SCAN": 4.09, "PBEsol": 3.59, "LDA": 3.59, "HSE06": 5.24}, "last_filled_and_first_empty_levels'_shifts_from_the_polar_phase_eV": {"HSE06": [0.02, -0.12]}}, "antipolar orthorhombic (Pbca)": {"search": "PET-MAD relaxed 51 starts, of which 51 kept this phase, and r²SCAN+rVV10 refined 2.", "r²SCAN+rVV10": {"a_b_c_A": [5.23, 5.01, 5.064], "volume_per_cation_site_A3": 33.17, "by_element": {"Gd": {"coordination": 6.8, "bond_A": 2.288, "bader_charge_e": 2.21}, "Hf": {"coordination": 6.8, "bond_A": 2.134, "bader_charge_e": 2.73}, "Ta": {"coordination": 6.8, "bond_A": 2.052, "bader_charge_e": 3.04}, "O": {"coordination": 3.4, "bond_A": 2.131, "bader_charge_e": -1.36}}}, "r²SCAN": {"a_b_c_A": [5.24, 5.025, 5.08]}, "PBEsol": {"a_b_c_A": [5.227, 5.009, 5.062]}, "LDA": {"a_b_c_A": [5.186, 4.967, 5.017]}, "gap_eV": {"r²SCAN+rVV10": 4.23, "r²SCAN": 4.22, "PBEsol": 3.72, "LDA": 3.73, "HSE06": 5.38}, "last_filled_and_first_empty_levels'_shifts_from_the_polar_phase_eV": {"HSE06": [-0.1, -0.11]}}, "tetragonal (P4₂/nmc)": {"search": "PET-MAD relaxed 51 starts, of which 51 kept this phase, and r²SCAN+rVV10 refined 5.", "r²SCAN+rVV10": {"a_b_c_A": [5.194, 5.076, 5.077], "volume_per_cation_site_A3": 33.46, "by_element": {"Gd": {"coordination": 7.7, "bond_A": 2.337, "bader_charge_e": 2.22}, "Hf": {"coordination": 6.6, "bond_A": 2.134, "bader_charge_e": 2.74}, "Ta": {"coordination": 5.3, "bond_A": 1.975, "bader_charge_e": 3.02}, "O": {"coordination": 3.2, "bond_A": 2.129, "bader_charge_e": -1.36}}, "rms_shift_from_the_pure_phase_A": 0.23, "share_of_Hf_and_Zr_with_eight_bonds_of_those_that_vacancies_allow": 0.61}, "r²SCAN": {"a_b_c_A": [5.222, 5.087, 5.09]}, "PBEsol": {"a_b_c_A": [5.186, 5.074, 5.074]}, "LDA": {"a_b_c_A": [5.053, 5.08, 5.052]}, "gap_eV": {"r²SCAN+rVV10": 4.34, "r²SCAN": 4.36, "PBEsol": 3.85, "LDA": 3.67, "HSE06": 5.5}, "last_filled_and_first_empty_levels'_shifts_from_the_polar_phase_eV": {"HSE06": [-0.1, 0.02]}}, "non-polar orthorhombic (Pbcn)": {"search": "PET-MAD relaxed 51 starts, of which 51 kept this phase, and r²SCAN+rVV10 refined 2.", "r²SCAN+rVV10": {"a_b_c_A": [5.708, 4.933, 5.207], "volume_per_cation_site_A3": 36.65, "by_element": {"Gd": {"coordination": 5.8, "bond_A": 2.255, "bader_charge_e": 2.23}, "Hf": {"coordination": 5.8, "bond_A": 2.08, "bader_charge_e": 2.74}, "Ta": {"coordination": 5.7, "bond_A": 1.987, "bader_charge_e": 3.05}, "O": {"coordination": 2.8, "bond_A": 2.078, "bader_charge_e": -1.36}}}, "r²SCAN": {"a_b_c_A": [5.747, 4.931, 5.23]}, "PBEsol": {"a_b_c_A": [5.716, 4.931, 5.205]}, "gap_eV": {"r²SCAN+rVV10": 4.74, "r²SCAN": 4.71, "PBEsol": 4.24, "HSE06": 5.89}, "last_filled_and_first_empty_levels'_shifts_from_the_polar_phase_eV": {"HSE06": [-0.35, 0.16]}}}, "r²SCAN+rVV10_structure_of_the_polar_phase": {"cell_A": [[10.487, 0.0, 0.0], [0.0, 10.074, 0.0], [0.0, 0.0, 10.121]], "fractional_positions": {"Gd": "0.0115 0.0063 0.0005; 0.5119 0.5034 0.4996", "Hf": "0.0171 0.0085 0.5006; 0.9846 0.2427 0.2520; 0.9853 0.2418 0.7496; 0.0152 0.5093 0.9996; 0.0162 0.5085 0.4997; 0.9826 0.7417 0.2533; 0.9818 0.7399 0.7484; 0.2344 0.0090 0.2490; 0.2341 0.0102 0.7499; 0.2645 0.2404 0.9975; 0.2668 0.2377 0.4972; 0.2335 0.5087 0.7519; 0.2688 0.7422 0.9985; 0.2650 0.7441 0.5023; 0.5173 0.0096 0.0004; 0.5157 0.0082 0.4976; 0.4855 0.2399 0.2497; 0.4835 0.2395 0.7513; 0.5164 0.5075 0.0003; 0.4855 0.7421 0.2499; 0.7348 0.0109 0.2502; 0.7356 0.0097 0.7514; 0.7665 0.2448 0.0025; 0.7686 0.2404 0.5013; 0.7345 0.5108 0.2498; 0.7336 0.5078 0.7502; 0.7667 0.7408 0.9986; 0.7651 0.7415 0.4997", "Ta": "0.2327 0.5099 0.2482; 0.4847 0.7421 0.7494", "O": "0.1372 0.1537 0.1314; 0.1189 0.1440 0.3761; 0.1327 0.1440 0.6238; 0.1265 0.1541 0.8697; 0.0695 0.4179 0.1875; 0.1891 0.4131 0.4220; 0.0690 0.4104 0.6792; 0.1857 0.4141 0.9330; 0.1404 0.6416 0.1280; 0.1161 0.6427 0.3740; 0.1345 0.6431 0.6243; 0.1165 0.6442 0.8756; 0.0728 0.9059 0.1958; 0.1868 0.9116 0.4360; 0.0685 0.9084 0.6813; 0.1945 0.9064 0.9247; 0.3829 0.1115 0.1238; 0.3685 0.0944 0.3740; 0.3828 0.1049 0.6242; 0.3692 0.1032 0.8753; 0.3136 0.3519 0.1839; 0.4308 0.3211 0.4250; 0.3201 0.3452 0.6738; 0.4320 0.3394 0.9320; 0.3814 0.6013 0.1277; 0.3539 0.6099 0.3680; 0.3824 0.6178 0.6355; 0.3700 0.6076 0.8752; 0.3226 0.8437 0.1734; 0.4364 0.8347 0.4327; 0.3233 0.8411 0.6845; 0.4419 0.8357 0.9236; 0.6327 0.1452 0.1243; 0.6175 0.1431 0.3735; 0.6332 0.1401 0.6249; 0.6146 0.1453 0.8762; 0.5658 0.4101 0.1819; 0.6939 0.4045 0.4235; 0.5717 0.4058 0.6958; 0.6855 0.4152 0.9364; 0.6313 0.6445 0.1224; 0.6242 0.6530 0.3704; 0.6319 0.6544 0.6335; 0.6126 0.6484 0.8728; 0.5675 0.9112 0.1815; 0.6847 0.9131 0.4343; 0.5625 0.9038 0.6863; 0.6863 0.9134 0.9330; 0.8757 0.1146 0.1332; 0.8691 0.1051 0.3774; 0.8856 0.1039 0.6263; 0.8594 0.1155 0.8704; 0.8226 0.3478 0.1785; 0.9404 0.3365 0.4341; 0.8190 0.3409 0.6794; 0.9384 0.3388 0.9330; 0.8852 0.6093 0.1243; 0.8687 0.6036 0.3753; 0.8817 0.6045 0.6233; 0.8658 0.5973 0.8747; 0.8195 0.8438 0.1768; 0.9335 0.8381 0.4325; 0.8161 0.8416 0.6796; 0.9292 0.8253 0.9226"}}, "notes_on_the_results": {"doubts": ["The cell that is listed as tetragonal is so only on average. It has distorted with the cell's own period, and only 61% of the Hf and Zr that could have eight bonds keep them. An undistorted tetragonal phase would lie higher.", "In LDA, the Pbcn phase relaxed to a structure nearer to the polar phase. It ended 0.08 Å rms from the pure polar phase, with 0 atoms over 0.7 Å from its sites, and 3% of the way to another variant of it."]}, "run_times": ["one phase's search with PET-MAD, and its r²SCAN+rVV10 relaxations in our DFT code, 20 runs (96 atoms): 178 to 575 s each on 8 vCPUs (AMD EPYC).", "tighter r²SCAN+rVV10 relaxations of the phases in our DFT code, 13 runs (96 atoms): 52 to 183 s each on 8 vCPUs (AMD EPYC, Intel Xeon).", "r²SCAN+rVV10 single points in our DFT code, with a search for lower electronic states and Bader charges (96 atoms): 1,227 s on 16 vCPUs (AMD EPYC).", "the phases, bands and saddle relaxed again in r²SCAN, in our DFT code, with steps from PET-MAD (96 atoms): 2,537 s on 8 vCPUs (AMD EPYC).", "tighter r²SCAN relaxations of the phases in our DFT code (96 atoms): 275 s on 8 vCPUs (AMD EPYC).", "r²SCAN single points in our DFT code, with a search for lower electronic states (96 atoms): 482 s on 16 vCPUs (AMD EPYC).", "the phases, bands and saddle relaxed again in PBEsol, in our DFT code, with steps from PET-MAD (96 atoms): 2,001 s on 8 vCPUs (AMD EPYC).", "tighter PBEsol relaxations of the phases in our DFT code (96 atoms): 849 s on 8 vCPUs (Intel Xeon).", "PBEsol single points in our DFT code, with a search for lower electronic states (96 atoms): 458 s on 16 vCPUs (AMD EPYC).", "the phases, bands and saddle relaxed again in LDA, in our DFT code, with steps from PET-MAD (96 atoms): 2,315 s on 8 vCPUs (AMD EPYC).", "tighter LDA relaxations of the phases in our DFT code (96 atoms): 461 s on 8 vCPUs (Intel Xeon).", "LDA single points in our DFT code, with a search for lower electronic states (96 atoms): 545 s on 16 vCPUs (Intel Xeon).", "HSE06 single points in our DFT code, with a search for lower electronic states (96 atoms): 84 s on one H200.", "r²SCAN+rVV10 single points in our DFT code, with a search for lower electronic states, 3 runs (96 atoms): 148 to 337 s each on 16 vCPUs (AMD EPYC).", "HSE06 single points in our DFT code, with a search for lower electronic states (96 atoms): 103 s on one H100."]}